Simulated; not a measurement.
{"formula": "Pb3(B3O7)(NO3)", "space_group": "Pnma", "property": "relaxed structure and ground state", "method": {"name": "vdW-DF2", "program": "VASP 6.6.1", "in_general": "The crystal is relaxed with density functional theory in VASP, a plane-wave PAW code, using vdW-DF2, a nonlocal van der Waals functional, with spin. DFT starts from a learned potential's guess (PET-MAD or PET-OMat) where that lies near the starting structure, and from the starting structure too where the guess goes far. A few collinear magnetic orders are tried wherever a moment survives, and the relaxation keeps the starting symmetry unless such an order lowers it. All this is at 0 K, for perfectly ordered crystals, without zero-point energy, spin–orbit coupling or a Hubbard U. VASP gives the energies, forces and stresses, and our own optimiser moves the atoms and the cell, with the stress corrected for the finite cutoff.", "caveats": ["Spin–orbit coupling, which is left out, may narrow this gap. In our tests on 186 insulators with lead, pooled over methods from PBE and r²SCAN to hybrids and G₀W₀, it took 0.3 eV off the gap in the median, and up to 1.4."]}, "values": {"volume_Å3_per_atom": 14.8, "density_g_per_cm3": 5.46, "formation_energy_eV_per_atom": -1.775, "band_gap_eV": 2.91, "least_direct_gap_eV": 2.95, "magnetic_order": "none"}, "structure": {"cell": {"a": 10.706, "b": 8.243, "c": 11.405}, "sites": [["Pb", "4c", 0.226, 0.25, 0.0397], ["Pb", "8d", 0.0775, 0.5216, 0.7687], ["B", "4c", 0.1611, 0.25, 0.3064], ["B", "8d", 0.1274, 0.1006, 0.4977], ["N", "4c", 0.3912, 0.25, 0.5874], ["O", "4c", 0.0565, 0.25, 0.2197], ["O", "4c", 0.1085, 0.25, 0.5556], ["O", "4c", 0.2815, 0.25, 0.2409], ["O", "4c", 0.3772, 0.25, 0.6987], ["O", "8d", 0.0988, 0.6152, 0.0318], ["O", "8d", 0.1246, 0.5389, 0.5628], ["O", "8d", 0.1541, 0.0985, 0.3793]], "relaxed_in": "vdW-DF2", "starting_structure": "a measured one from the Crystallography Open Database", "before_relaxation": {"space_group": "Pnma", "cell": {"a": 10.348, "b": 7.891, "c": 11.212}, "sites": [["Pb", "4c", 0.2237, 0.25, 0.0362], ["Pb", "8d", 0.0867, 0.5191, 0.7647], ["B", "4c", 0.1539, 0.25, 0.3043], ["B", "8d", 0.1232, 0.0974, 0.4963], ["N", "4c", 0.3838, 0.25, 0.5942], ["O", "4c", 0.0437, 0.25, 0.2223], ["O", "4c", 0.1002, 0.25, 0.5538], ["O", "4c", 0.2734, 0.25, 0.2332], ["O", "4c", 0.3616, 0.25, 0.7012], ["O", "8d", 0.1024, 0.6151, 0.0377], ["O", "8d", 0.1209, 0.5484, 0.561], ["O", "8d", 0.1527, 0.0952, 0.3767]]}}, "measured": ["Measured at an unlisted temperature: a = 10.348 Å, b = 7.891 Å and c = 11.212 Å (Song et al., Inorganic Chemistry, 2013; COD 4335616). The relaxed volume is 9.9% larger. In the measured cell, the relaxed fractional coordinates put every atom within 0.17 Å of its measured place."], "notes_on_the_results": {"notes": ["Relaxed Pb₃(B₃O₇)(NO₃): space group Pnma, 68 atoms in the primitive cell, 14.80 Å³ per atom, 5.46 g/cm³", "Neighbours: Pb1 has 4 O (1 at 2.37, 2 at 2.38 and 1 at 2.74 Å) [PbO₄, all to one side, with angles of 56, 74, 94 and 111°]. Pb2 has 3 O (1 at 2.37, 1 at 2.41 and 1 at 2.43 Å) [distorted PbO₃ trigonal pyramid]. B1 has 4 O (2 at 1.49 and 2 at 1.50 Å). B2 has 3 O (1 at 1.37, 1 at 1.38 and 1 at 1.41 Å). N has 3 O at 1.28 Å. O1 has 1 B at 1.49 Å and 3 Pb (2 at 2.37 and 1 at 2.74 Å). O2 and O7 have 2 B at 1.38 to 1.50 Å (121 to 123° apart). O3 has 1 B at 1.49 Å and 3 Pb (1 at 2.37 and 2 at 2.43 Å). O4 and O5 have 1 N at 1.28 Å. O6 has 1 B at 1.37 Å and 2 Pb at 2.38 and 2.41 Å. The shortest Pb–Pb distance is 3.77 Å.", "Formation energy: −1.775 eV per atom, from fcc Pb (space group Fm-3m), α-rhombohedral B (space group R-3m), N₂ molecules and O₂ molecules.", "Magnetism: no moments survive from a start with parallel spins.", "Band gap (vdW-DF2): 2.91 eV, indirect, from Γ to the zone-boundary point k = (0.5, 0, 0.5). The least direct gap is 2.95 eV, at Γ. Spin–orbit coupling, which is left out, may narrow this gap. In our tests on 186 insulators with lead, pooled over methods from PBE and r²SCAN to hybrids and G₀W₀, it took 0.3 eV off the gap in the median, and up to 1.4. Here k is in the reciprocal axes of the conventional cell."]}, "run_times": {"this_calculation": ["The learned potential PET-MAD, first guess at the structure, which DFT may not use (68 atoms): 22 s on 4 vCPUs (Intel Xeon).", "VASP, vdW-DF2 single point (68 atoms, 8 k-points, spin-polarised, light settings): 12 min on 32 vCPUs (Intel Xeon).", "The learned potential PET-OMat, finite-difference Hessian to precondition DFT's relaxation, 2 runs (68 atoms): 19 to 21 s each on 4 vCPUs.", "VASP, vdW-DF2 relaxation, 2 runs (68 atoms): 56 min (24 k-points, 3 steps) and 58 min (8 k-points, 7 steps) on 32 vCPUs.", "VASP, vdW-DF2 single point with band energies (68 atoms, 12 k-points, bands at 72 k-points): 74 min on 32 vCPUs (AMD EPYC).", "Together these used 107 vCPU-hours."]}}